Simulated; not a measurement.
{"formula": "Fe3Al2Si3O12", "space_group": "Ia-3d", "property": "relaxed structure and ground state", "method": {"name": "B3LYP", "program": "dft", "in_general": "The crystal is relaxed with density functional theory in a plane-wave PAW code, using B3LYP, a hybrid functional that was fitted to molecules, with a fifth of exact exchange, with spin. DFT starts from a learned potential's guess (PET-MAD or PET-OMat) where that lies near the starting structure, and from the starting structure too where the guess goes far. A few collinear magnetic orders are tried wherever a moment survives, and the relaxation keeps the starting symmetry unless such an order lowers it. All this is at 0 K, for perfectly ordered crystals, without zero-point energy, spin–orbit coupling, a Hubbard U or long-range dispersion forces. Here r²SCAN relaxes each crystal first and searches its magnetic orders. B3LYP then relaxes it again on a coarser k-mesh, and its energy is corrected to the usual mesh by the change that r²SCAN shows between the two. In HSE06, where we tested it, that leaves an error of about 2 meV per atom in an insulator, and up to 20 in a metal. Where both functionals give a crystal no moments and a gap of over 0.15 eV, and r²SCAN shows that the coarser mesh displaces its structure, that is corrected in the same way."}, "values": {"volume_Å3_per_atom": 9.81, "density_g_per_cm3": 4.21, "formation_energy_eV_per_atom": -2.665, "band_gap_eV": 3.74, "least_direct_gap_eV": 3.74, "magnetic_order": "ferrimagnetic", "net_spin_moment_μB_per_formula_unit": 4.0, "largest_atomic_spin_moment_μB": 3.55}, "structure": {"cell": {"a": 11.621}, "sites": [["Fe", "24c", 0.125, 0, 0.25], ["Al", "16a", 0, 0, 0], ["Si", "24d", 0.375, 0, 0.25], ["O", "96h", 0.034, 0.0468, 0.653]], "relaxed_in": "B3LYP", "starting_structure": "a measured one from the Crystallography Open Database", "before_relaxation": {"space_group": "Ia-3d", "cell": {"a": 11.525}, "sites": [["Fe", "24c", 0.125, 0, 0.25], ["Al", "16a", 0, 0, 0], ["Si", "24d", 0.375, 0, 0.25], ["O", "96h", 0.034, 0.049, 0.6528]]}}, "measured": ["Measured at 293 K: a = 11.525 Å (Physics and Chemistry of Minerals 19, 121, 1992; COD 9006109). That crystal was made under high pressure. The relaxed volume is 2.5% larger. In the measured cell, the relaxed fractional coordinates put every atom within 0.03 Å of its measured place."], "notes_on_the_results": {"notes": ["Relaxed Fe₃Al₂Si₃O₁₂: space group Ia-3d, 80 atoms in the primitive cell, 9.81 Å³ per atom, 4.21 g/cm³", "Neighbours: Fe has 8 O (4 at 2.23 and 4 at 2.42 Å). Al has 6 O at 1.90 Å [AlO₆ octahedron]. Si has 4 O at 1.64 Å [SiO₄ tetrahedron, angles 100 to 115°]. O has 1 Si at 1.64 Å, 1 Al at 1.90 Å (Si–O–Al 133°) and 2 Fe at 2.23 and 2.42 Å. The shortest Fe–Si distance is 2.91 Å, Fe–Al 3.25 Å, Al–Si 3.25 Å, Fe–Fe 3.56 Å and Si–Si 3.56 Å.", "Formation energy: −2.665 eV per atom, from ferromagnetic bcc Fe (space group Im-3m), fcc Al (space group Fm-3m), Si (space group Fd-3m) and O₂ molecules.", "Magnetism: undecided, since a doubled cell would be over our limit of 80 atoms, and so no order that alternates from cell to cell was tried. The results here are for the lowest order that was found without doubling the cell, which is ferrimagnetic, with a net moment of 4.00 μB per formula unit (μ₀M = 0.238 T). There too, the lowest states are too close to rank with confidence. That doubt is from r²SCAN's search. Spins are opposed in half of the Fe–Fe pairs at 3.56 Å. The moments within atomic spheres, whose radii are about 0.4 of each atom's shortest bond and so grow with it, are Fe 3.54 and −3.54; O 0.05, 0.00 and −0.05 μB. r²SCAN searched the magnetic orders from 21 collinear starts, and its best with opposed spins was then relaxed in B3LYP, as were parallel spins. In B3LYP it lies 2.5 meV per Fe below them. In r²SCAN itself, the best order with opposed spins lies 3.7 meV per Fe below parallel spins.", "This order shifts atoms by up to 0.03 Å, which is averaged out in the structure above. Before that averaging, 2/3 of Fe has 8 O at 2.21 to 2.45 Å, 1/6 has 8 O (2 at 2.22, 2 at 2.23 and 4 at 2.43 Å) and 1/6 has 8 O (4 at 2.24, 2 at 2.40 and 2 at 2.41 Å).", "r²SCAN had relaxed the crystal to 9.54 Å³ per atom.", "Band gap (B3LYP): 3.74 eV, direct, at N. Both edges belong to the minority spin. On this structure r²SCAN's gap is 0.87 eV, and direct."], "on_the_method": {"caveats": ["Its ground state is ferrimagnetic by opposed spins, unequal in size or number, on sites that are all alike in the starting structure."]}}, "run_times": {"this_calculation": ["The learned potential PET-OMat, first guess at the structure, which DFT may not use (80 atoms): 12 s on 4 vCPUs (Intel Xeon).", "r²SCAN single point, 34 runs (80 atoms): from 16 s (3×3×3 k-mesh, spin-polarised, light settings) to 20 min (4×4×4 k-mesh, spin-polarised) on 16 vCPUs, summing to 64 min.", "r²SCAN relaxation, 5 runs (80 atoms, spin-polarised): from 29 s (3×3×3 k-mesh, 5 steps) to 4.5 min (3×3×3 k-mesh, 8 steps) on 16 vCPUs, summing to 15 min.", "B3LYP single point, 3 runs (80 atoms, 2×2×2 k-mesh, spin-polarised): 2.2 to 8.1 min each on 32 vCPUs, summing to 13 min.", "PBEsol+U single point, 4 runs (80 atoms, 4 k-points, spin-polarised): 79 to 92 s each on 4 vCPUs (Intel Xeon), summing to 5.8 min.", "PBEsol+U search for the lowest filling of the orbitals, 2 runs (80 atoms, 4 k-points, spin-polarised, light settings): 8.2 to 9.9 min each on 16 vCPUs.", "B3LYP single point, 2 runs (80 atoms, 2×2×2 k-mesh, spin-polarised): 15 to 18 min each on 32 vCPUs.", "B3LYP relaxation, 2 runs (80 atoms, 2×2×2 k-mesh, spin-polarised, 7 steps): 5.5 to 7.3 min each on 32 vCPUs.", "r²SCAN single point with band energies, 3 runs (80 atoms, 4×4×4 k-mesh, spin-polarised): from 2.8 min (bands at 6 k-points) to 5.5 min (bands at 79 k-points) on 16 vCPUs (Intel Xeon), summing to 12 min.", "B3LYP single point with band energies (80 atoms, 2×2×2 k-mesh, bands at 3 k-points, spin-polarised): 4.3 min on 32 vCPUs (Intel Xeon).", "Together these used 63 vCPU-hours."]}}